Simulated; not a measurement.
{"material": "amorphous SiO₂ on 4H-SiC", "family": "amorphous insulators on GaN and silicon carbide", "design": {"channel": "4H-SiC", "host": "Si", "guest": null, "share": 0.5, "nitrogen": 0}, "what": "one periodic stack of amorphous SiO₂ and 4H-SiC(0001), with two interfaces", "formula": "C120H24O84Si156", "method": "Quenched from the melt with the learned potential PET-MAD, and partly relaxed in r²SCAN with the channel's inner planes held. The barriers use this stack's line-up, HSE06 edges for the channel, and dielectric-dependent PBE0 edges for the vibrating glass. The channel is two mirrored halves, whose backs are capped with hydrogen and face each other across a gap.", "check_against_measurements": {"summary": "Barriers for holes were compared with 18 photoemission values from three groups, mostly of simple oxides on GaN. A change of insulator within one group's values was 0.63 eV off, against 1.03 eV for predicting no change, but among the metal oxides alone it was hardly better than predicting no change. Barriers for electrons failed the same check (1.6 eV off, no better than no change), and oxynitrides, the interface's own dipole and the other properties are unchecked.", "properties": {"barrier for holes": {"bar": "missed, with an error in a change of 0.63 eV, where 0.5 was allowed and predicting no change gives 1.03", "least_change_taken_as_resolved": "0.65 eV"}}, "failed": {"barrier for electrons": "an error in a change of 1.63 eV, against a bar of 0.50 and 1.60 for predicting no change"}}, "caveats": ["The hybrid's gaps of these glasses can miss those of real films by about 2 eV either way. Silica's is 9.9 eV against a measured 8.9 (Afanas'ev and Stesmans, 2000), and MgO's barriers on GaN are 2.3 eV for holes and 0.1 for electrons, against a measured 1.2 and 2.8 (Supardan and colleagues, 2019)."], "caution": "Some of these results are doubtful; see the notes after them.", "against_photoemission": "In this design's mean, the insulator's conduction edge over the channel's valence edge is 0.31 eV above one group's measured value, and the barrier for holes is 0.62 eV above one group's measured value.", "quench_ps": 13.8, "barriers_ev": {"electrons": 3.966, "holes": 2.727}, "r2scan_gap_at_one_k_point_ev": 1.97, "largest_force_left_ev_angstrom": 0.08, "structure_from_learned_potential": {"lattice_angstrom": [[9.228, 5.328, 0.0], [-9.228, 5.328, 0.0], [0.0, 0.0, 46.704]], "sites_fractional": [["Si", 0.0053, 0.502, 0.5857], ["Si", 0.1683, 0.8325, 0.5872], ["Si", 0.0051, 0.0128, 0.5894], ["Si", 0.1785, 0.3381, 0.5889], ["Si", 0.3349, 0.6682, 0.5851], ["Si", 0.3405, 0.1729, 0.5872], ["Si", 0.5007, 0.5006, 0.5871], ["Si", 0.6678, 0.837, 0.5864], ["Si", 0.4992, 0.9994, 0.5863], ["Si", 0.6677, 0.3367, 0.5792], ["Si", 0.8387, 0.6783, 0.5889], ["Si", 0.8327, 0.1659, 0.5881], ["C", 0.1677, 0.6683, 0.5715], ["C", 0.3344, 0.0017, 0.5744], ["C", 0.1725, 0.171, 0.5739], ["C", 0.3367, 0.5031, 0.5727], ["C", 0.5013, 0.8354, 0.5724], ["C", 0.5031, 0.3369, 0.5715], ["C", 0.6691, 0.6694, 0.5747], ["C", 0.8359, 0.0033, 0.5735], ["C", 0.668, 0.1686, 0.5732], ["C", 0.8365, 0.5057, 0.5748], ["C", 0.0047, 0.8417, 0.575], ["C", 0.0029, 0.3317, 0.5755], ["Si", 0.1671, 0.6671, 0.5322], ["Si", 0.3327, 0.9998, 0.5333], ["Si", 0.1671, 0.167, 0.5335], ["Si", 0.3335, 0.5002, 0.5328], ["Si", 0.4999, 0.8332, 0.5325], ["Si", 0.4997, 0.3337, 0.5316], ["Si", 0.6671, 0.6675, 0.5335], ["Si", 0.8345, 0.0008, 0.5332], ["Si", 0.6668, 0.1662, 0.5321], ["Si", 0.8344, 0.5021, 0.5325], ["Si", 0.0009, 0.8357, 0.5338], ["Si", 0.0013, 0.3324, 0.5337], ["C", 0.1667, 0.5, 0.5195], ["C", 0.3333, 0.8333, 0.5195], ["C", 0.1667, 1.0, 0.5195], ["C", 0.3333, 0.3333, 0.5195], ["C", 0.5, 0.6667, 0.5195], ["C", 0.5, 0.1667, 0.5195], ["C", 0.6667, 0.5, 0.5195], ["C", 0.8333, 0.8333, 0.5195], ["C", 0.6667, 1.0, 0.5195], ["C", 0.8333, 0.3333, 0.5195], ["C", 0.0, 0.6667, 0.5195], ["C", 0.0, 0.1667, 0.5195], ["Si", 0.1667, 0.5, 0.4789], ["Si", 0.3333, 0.8333, 0.4789], ["Si", 0.1667, 1.0, 0.4789], ["Si", 0.3333, 0.3333, 0.4789], ["Si", 0.5, 0.6667, 0.4789], ["Si", 0.5, 0.1667, 0.4789], ["Si", 0.6667, 0.5, 0.4789], ["Si", 0.8333, 0.8333, 0.4789], ["Si", 0.6667, 1.0, 0.4789], ["Si", 0.8333, 0.3333, 0.4789], ["Si", 0.0, 0.6667, 0.4789], ["Si", 0.0, 0.1667, 0.4789], ["C", 0.1667, 0.6667, 0.4654], ["C", 0.3333, 0.0, 0.4654], ["C", 0.1667, 0.1667, 0.4654], ["C", 0.3333, 0.5, 0.4654], ["C", 0.5, 0.8333, 0.4654], ["C", 0.5, 0.3333, 0.4654], ["C", 0.6667, 0.6667, 0.4654], ["C", 0.8333, 0.0, 0.4654], ["C", 0.6667, 0.1667, 0.4654], ["C", 0.8333, 0.5, 0.4654], ["C", 0.0, 0.8333, 0.4654], ["C", 0.0, 0.3333, 0.4654], ["Si", 0.1667, 0.6667, 0.425], ["Si", 0.3333, 0.0, 0.425], ["Si", 0.1667, 0.1667, 0.425], ["Si", 0.3333, 0.5, 0.425], ["Si", 0.5, 0.8333, 0.425], ["Si", 0.5, 0.3333, 0.425], ["Si", 0.6667, 0.6667, 0.425], ["Si", 0.8333, 0.0, 0.425], ["Si", 0.6667, 0.1667, 0.425], ["Si", 0.8333, 0.5, 0.425], ["Si", 0.0, 0.8333, 0.425], ["Si", 0.0, 0.3333, 0.425], ["C", 1.0, 0.5, 0.4117], ["C", 0.1667, 0.8333, 0.4117], ["C", 0.0, 0.0, 0.4117], ["C", 0.1667, 0.3333, 0.4117], ["C", 0.3333, 0.6667, 0.4117], ["C", 0.3333, 0.1667, 0.4117], ["C", 0.5, 0.5, 0.4117], ["C", 0.6667, 0.8333, 0.4117], ["C", 0.5, 1.0, 0.4117], ["C", 0.6667, 0.3333, 0.4117], ["C", 0.8333, 0.6667, 0.4117], ["C", 0.8333, 0.1667, 0.4117], ["Si", 1.0, 0.5, 0.3711], ["Si", 0.1667, 0.8333, 0.3711], ["Si", 0.0, 0.0, 0.3711], ["Si", 0.1667, 0.3333, 0.3711], ["Si", 0.3333, 0.6667, 0.3711], ["Si", 0.3333, 0.1667, 0.3711], ["Si", 0.5, 0.5, 0.3711], ["Si", 0.6667, 0.8333, 0.3711], ["Si", 0.5, 1.0, 0.3711], ["Si", 0.6667, 0.3333, 0.3711], ["Si", 0.8333, 0.6667, 0.3711], ["Si", 0.8333, 0.1667, 0.3711], ["C", 0.1667, 0.6667, 0.3576], ["C", 0.3333, 0.0, 0.3576], ["C", 0.1667, 0.1667, 0.3576], ["C", 0.3333, 0.5, 0.3576], ["C", 0.5, 0.8333, 0.3576], ["C", 0.5, 0.3333, 0.3576], ["C", 0.6667, 0.6667, 0.3576], ["C", 0.8333, 0.0, 0.3576], ["C", 0.6667, 0.1667, 0.3576], ["C", 0.8333, 0.5, 0.3576], ["C", 0.0, 0.8333, 0.3576], ["C", 0.0, 0.3333, 0.3576], ["H", 0.1667, 0.6667, 0.3347], ["H", 0.3333, 0.0, 0.3347], ["H", 0.1667, 0.1667, 0.3347], ["H", 0.3333, 0.5, 0.3347], ["H", 0.5, 0.8333, 0.3347], ["H", 0.5, 0.3333, 0.3347], ["H", 0.6667, 0.6667, 0.3347], ["H", 0.8333, 0.0, 0.3347], ["H", 0.6667, 0.1667, 0.3347], ["H", 0.8333, 0.5, 0.3347], ["H", 0.0, 0.8333, 0.3347], ["H", 0.0, 0.3333, 0.3347], ["Si", 0.9968, 0.5013, 0.0], ["Si", 0.1604, 0.8309, 0.0019], ["Si", 0.9965, 0.0012, 0.9988], ["Si", 0.1567, 0.3272, 0.9965], ["Si", 0.3269, 0.666, 0.0023], ["Si", 0.3298, 0.1666, 0.0066], ["Si", 0.4998, 0.5099, 0.9987], ["Si", 0.6692, 0.8334, 0.0028], ["Si", 0.5019, 0.9929, 0.999], ["Si", 0.6589, 0.3322, 0.997], ["Si", 0.8329, 0.6669, 0.001], ["Si", 0.8337, 0.1668, 0.9985], ["C", 0.1615, 0.6662, 0.0153], ["C", 0.3341, 0.9994, 0.012], ["C", 0.1637, 0.1661, 0.0133], ["C", 0.3271, 0.4959, 0.0118], ["C", 0.4988, 0.8307, 0.0149], ["C", 0.4971, 0.3371, 0.0119], ["C", 0.6667, 0.6649, 0.0147], ["C", 0.8338, 0.0029, 0.0141], ["C", 0.6638, 0.1668, 0.0108], ["C", 0.8265, 0.4955, 0.0129], ["C", 0.9969, 0.836, 0.0141], ["C", 0.9976, 0.3346, 0.0126], ["Si", 0.1651, 0.6658, 0.0547], ["Si", 0.3337, 0.9994, 0.0542], ["Si", 0.1656, 0.1668, 0.0543], ["Si", 0.3317, 0.4987, 0.0532], ["Si", 0.5002, 0.8333, 0.0546], ["Si", 0.5004, 0.3351, 0.054], ["Si", 0.6668, 0.6662, 0.0545], ["Si", 0.8338, 0.0009, 0.054], ["Si", 0.6671, 0.1671, 0.0528], ["Si", 0.8318, 0.4983, 0.0535], ["Si", 0.9987, 0.8338, 0.0542], ["Si", 0.9999, 0.3339, 0.0532], ["C", 0.1667, 0.5, 0.0673], ["C", 0.3333, 0.8333, 0.0673], ["C", 0.1667, 1.0, 0.0673], ["C", 0.3333, 0.3333, 0.0673], ["C", 0.5, 0.6667, 0.0673], ["C", 0.5, 0.1667, 0.0673], ["C", 0.6667, 0.5, 0.0673], ["C", 0.8333, 0.8333, 0.0673], ["C", 0.6667, 1.0, 0.0673], ["C", 0.8333, 0.3333, 0.0673], ["C", 0.0, 0.6667, 0.0673], ["C", 0.0, 0.1667, 0.0673], ["Si", 0.1667, 0.5, 0.1078], ["Si", 0.3333, 0.8333, 0.1078], ["Si", 0.1667, 1.0, 0.1078], ["Si", 0.3333, 0.3333, 0.1078], ["Si", 0.5, 0.6667, 0.1078], ["Si", 0.5, 0.1667, 0.1078], ["Si", 0.6667, 0.5, 0.1078], ["Si", 0.8333, 0.8333, 0.1078], ["Si", 0.6667, 1.0, 0.1078], ["Si", 0.8333, 0.3333, 0.1078], ["Si", 0.0, 0.6667, 0.1078], ["Si", 0.0, 0.1667, 0.1078], ["C", 0.1667, 0.6667, 0.1213], ["C", 0.3333, 0.0, 0.1213], ["C", 0.1667, 0.1667, 0.1213], ["C", 0.3333, 0.5, 0.1213], ["C", 0.5, 0.8333, 0.1213], ["C", 0.5, 0.3333, 0.1213], ["C", 0.6667, 0.6667, 0.1213], ["C", 0.8333, 0.0, 0.1213], ["C", 0.6667, 0.1667, 0.1213], ["C", 0.8333, 0.5, 0.1213], ["C", 0.0, 0.8333, 0.1213], ["C", 0.0, 0.3333, 0.1213], ["Si", 0.1667, 0.6667, 0.1617], ["Si", 0.3333, 0.0, 0.1617], ["Si", 0.1667, 0.1667, 0.1617], ["Si", 0.3333, 0.5, 0.1617], ["Si", 0.5, 0.8333, 0.1617], ["Si", 0.5, 0.3333, 0.1617], ["Si", 0.6667, 0.6667, 0.1617], ["Si", 0.8333, 0.0, 0.1617], ["Si", 0.6667, 0.1667, 0.1617], ["Si", 0.8333, 0.5, 0.1617], ["Si", 0.0, 0.8333, 0.1617], ["Si", 0.0, 0.3333, 0.1617], ["C", 1.0, 0.5, 0.1751], ["C", 0.1667, 0.8333, 0.1751], ["C", 0.0, 0.0, 0.1751], ["C", 0.1667, 0.3333, 0.1751], ["C", 0.3333, 0.6667, 0.1751], ["C", 0.3333, 0.1667, 0.1751], ["C", 0.5, 0.5, 0.1751], ["C", 0.6667, 0.8333, 0.1751], ["C", 0.5, 1.0, 0.1751], ["C", 0.6667, 0.3333, 0.1751], ["C", 0.8333, 0.6667, 0.1751], ["C", 0.8333, 0.1667, 0.1751], ["Si", 1.0, 0.5, 0.2156], ["Si", 0.1667, 0.8333, 0.2156], ["Si", 0.0, 0.0, 0.2156], ["Si", 0.1667, 0.3333, 0.2156], ["Si", 0.3333, 0.6667, 0.2156], ["Si", 0.3333, 0.1667, 0.2156], ["Si", 0.5, 0.5, 0.2156], ["Si", 0.6667, 0.8333, 0.2156], ["Si", 0.5, 1.0, 0.2156], ["Si", 0.6667, 0.3333, 0.2156], ["Si", 0.8333, 0.6667, 0.2156], ["Si", 0.8333, 0.1667, 0.2156], ["C", 0.1667, 0.6667, 0.2291], ["C", 0.3333, 0.0, 0.2291], ["C", 0.1667, 0.1667, 0.2291], ["C", 0.3333, 0.5, 0.2291], ["C", 0.5, 0.8333, 0.2291], ["C", 0.5, 0.3333, 0.2291], ["C", 0.6667, 0.6667, 0.2291], ["C", 0.8333, 0.0, 0.2291], ["C", 0.6667, 0.1667, 0.2291], ["C", 0.8333, 0.5, 0.2291], ["C", 0.0, 0.8333, 0.2291], ["C", 0.0, 0.3333, 0.2291], ["H", 0.1667, 0.6667, 0.2521], ["H", 0.3333, 0.0, 0.2521], ["H", 0.1667, 0.1667, 0.2521], ["H", 0.3333, 0.5, 0.2521], ["H", 0.5, 0.8333, 0.2521], ["H", 0.5, 0.3333, 0.2521], ["H", 0.6667, 0.6667, 0.2521], ["H", 0.8333, 0.0, 0.2521], ["H", 0.6667, 0.1667, 0.2521], ["H", 0.8333, 0.5, 0.2521], ["H", 0.0, 0.8333, 0.2521], ["H", 0.0, 0.3333, 0.2521], ["O", 0.7095, 0.5133, 0.8126], ["Si", 0.0893, 0.2746, 0.7659], ["O", 0.4855, 0.4117, 0.7645], ["Si", 0.1829, 0.7713, 0.9032], ["O", 0.7142, 0.6606, 0.7645], ["O", 0.0038, 0.1799, 0.6783], ["O", 0.1759, 0.632, 0.8885], ["O", 0.5638, 0.7247, 0.8288], ["O", 0.8983, 0.6022, 0.6697], ["O", 0.7641, 0.9979, 0.8233], ["O", 0.1703, 0.8045, 0.6221], ["O", 0.2947, 0.4464, 0.897], ["O", 0.3094, 0.586, 0.8499], ["O", 0.6281, 0.3311, 0.9623], ["Si", 0.0147, 0.5718, 0.6863], ["O", 0.5036, 0.0866, 0.8782], ["O", 0.0994, 0.9336, 0.8346], ["Si", 0.3413, 0.3234, 0.6408], ["O", 0.4852, 0.4721, 0.6206], ["Si", 0.5194, 0.8565, 0.6918], ["O", 0.713, 0.7062, 0.9204], ["O", 0.3673, 0.8574, 0.6912], ["O", 0.516, 0.4098, 0.9152], ["O", 0.0266, 0.7011, 0.9195], ["O", 0.668, 0.3297, 0.8543], ["Si", 0.7073, 0.8528, 0.8428], ["Si", 0.4052, 0.3869, 0.8886], ["O", 0.958, 0.7168, 0.7904], ["O", 0.2232, 0.9245, 0.8874], ["Si", 0.3574, 0.0053, 0.7643], ["O", 0.6635, 0.8559, 0.6211], ["O", 0.7939, 0.1771, 0.8763], ["Si", 0.2472, 0.8032, 0.717], ["O", 0.5203, 0.5434, 0.9641], ["O", 0.4225, 0.4254, 0.6695], ["O", 0.5161, 0.9981, 0.6209], ["Si", 0.4146, 0.8101, 0.9462], ["O", 0.331, 0.2122, 0.881], ["O", 0.3732, 0.4728, 0.8081], ["Si", 0.3763, 0.3423, 0.7912], ["O", 0.4988, 0.7441, 0.9287], ["O", 0.6972, 0.6715, 0.6665], ["O", 0.1567, 0.6208, 0.6661], ["O", 0.8446, 0.1608, 0.964], ["O", 0.0588, 0.3692, 0.867], ["O", 0.2235, 0.956, 0.7868], ["Si", 0.4364, 0.5649, 0.8367], ["Si", 0.0596, 0.8898, 0.8001], ["Si", 0.622, 0.9933, 0.7528], ["O", 0.6666, 0.2501, 0.8021], ["O", 0.8554, 0.7013, 0.623], ["Si", 0.3637, 0.0855, 0.8929], ["O", 0.2198, 0.444, 0.7101], ["O", 0.0772, 0.7047, 0.7092], ["O", 0.2691, 0.6941, 0.7372], ["O", 0.7975, 0.1415, 0.6228], ["O", 0.3183, 0.6778, 0.9681], ["O", 0.9453, 0.8697, 0.8892], ["Si", 0.7997, 0.8607, 0.9032], ["O", 0.9557, 0.2011, 0.7882], ["Si", 0.5654, 0.2998, 0.9294], ["O", 0.4992, 0.9614, 0.9647], ["Si", 0.6528, 0.2667, 0.7677], ["Si", 0.0506, 0.075, 0.6585], ["O", 0.124, 0.29, 0.9632], ["Si", 0.8614, 0.7258, 0.6579], ["O", 0.0152, 0.2301, 0.9141], ["O", 0.5896, 0.5425, 0.714], ["O", 0.8365, 0.9892, 0.9249], ["O", 0.2101, 0.343, 0.6231], ["O", 0.0186, 0.2194, 0.7337], ["O", 0.7038, 0.1706, 0.7497], ["Si", 0.7927, 0.5871, 0.7826], ["Si", 0.8543, 0.0276, 0.7933], ["O", 0.9978, 0.5293, 0.9653], ["Si", 0.9833, 0.937, 0.8569], ["Si", 0.9623, 0.1348, 0.9445], ["Si", 0.6709, 0.2226, 0.8788], ["O", 0.0029, 0.0448, 0.6235], ["O", 0.9936, 0.0958, 0.8624], ["Si", 0.619, 0.3433, 0.8224], ["O", 0.2757, 0.9462, 0.7339], ["O", 0.838, 0.819, 0.8394], ["Si", 0.5628, 0.562, 0.7471], ["O", 0.4866, 0.4829, 0.8601], ["O", 0.3178, 0.6675, 0.6201], ["O", 0.2226, 0.1745, 0.6609], ["O", 0.9695, 0.4066, 0.6969], ["O", 0.9683, 0.898, 0.6675], ["O", 0.7293, 0.9534, 0.7693], ["O", 0.2151, 0.239, 0.7776], ["Si", 0.9608, 0.2092, 0.8808], ["O", 0.6329, 0.9714, 0.6684], ["O", 0.7611, 0.4428, 0.7625], ["Si", 0.6017, 0.6939, 0.9449], ["Si", 0.0519, 0.3085, 0.7031], ["O", 0.319, 0.8374, 0.9243], ["Si", 0.5445, 0.5779, 0.6829], ["Si", 0.2083, 0.5075, 0.877], ["O", 0.4864, 0.6933, 0.6862], ["Si", 0.171, 0.6574, 0.6331], ["O", 0.0234, 0.5187, 0.6201], ["O", 0.966, 0.9654, 0.79], ["O", 0.1683, 0.4499, 0.7645], ["O", 0.5971, 0.9188, 0.722], ["O", 0.4674, 0.9403, 0.7695], ["O", 0.446, 0.2804, 0.8149], ["Si", 0.2763, 0.5485, 0.7389], ["O", 0.4451, 0.6147, 0.7474], ["O", 0.4178, 0.14, 0.9264], ["O", 0.141, 0.8163, 0.9675], ["O", 0.6923, 0.3038, 0.9097], ["Si", 0.6546, 0.9927, 0.6349], ["O", 0.8542, 0.6695, 0.9659], ["O", 0.6771, 0.8228, 0.9687], ["O", 0.3703, 0.204, 0.6208], ["Si", 0.0003, 0.6754, 0.953], ["O", 0.4737, 0.1786, 0.7619], ["O", 0.696, 0.8666, 0.8773], ["O", 0.0016, 0.0214, 0.9645]]}, "structure_after_r2scan": {"lattice_angstrom": [[9.228, 5.328, 0.0], [-9.228, 5.328, 0.0], [0.0, 0.0, 46.704]], "sites_fractional": [["Si", 0.0046, 0.5006, 0.5856], ["Si", 0.1677, 0.8309, 0.5873], ["Si", 0.0042, 0.0105, 0.5892], ["Si", 0.1775, 0.3365, 0.5889], ["Si", 0.3344, 0.6669, 0.5851], ["Si", 0.3394, 0.1709, 0.5869], ["Si", 0.5001, 0.4995, 0.587], ["Si", 0.6671, 0.8356, 0.5864], ["Si", 0.4987, 0.9982, 0.5862], ["Si", 0.6668, 0.3352, 0.5794], ["Si", 0.8382, 0.6763, 0.5889], ["Si", 0.8322, 0.1643, 0.5881], ["C", 0.1673, 0.6672, 0.5715], ["C", 0.3338, 0.0003, 0.5744], ["C", 0.1713, 0.1694, 0.5737], ["C", 0.336, 0.5021, 0.5727], ["C", 0.5007, 0.8341, 0.5724], ["C", 0.5026, 0.3356, 0.5714], ["C", 0.6688, 0.6683, 0.5747], ["C", 0.8355, 0.0018, 0.5735], ["C", 0.6677, 0.1677, 0.5732], ["C", 0.836, 0.5045, 0.5746], ["C", 0.0041, 0.84, 0.575], ["C", 0.0023, 0.3307, 0.5755], ["Si", 0.1671, 0.6668, 0.5323], ["Si", 0.3326, 0.9994, 0.5334], ["Si", 0.167, 0.1667, 0.5335], ["Si", 0.3335, 0.5002, 0.5329], ["Si", 0.4996, 0.8328, 0.5326], ["Si", 0.4997, 0.3336, 0.5317], ["Si", 0.6669, 0.6673, 0.5336], ["Si", 0.8345, 0.0005, 0.5333], ["Si", 0.6667, 0.1661, 0.5322], ["Si", 0.834, 0.5016, 0.5326], ["Si", 0.0008, 0.8355, 0.5339], ["Si", 0.0012, 0.332, 0.5338], ["C", 0.1667, 0.5, 0.5195], ["C", 0.3333, 0.8333, 0.5195], ["C", 0.1667, 1.0, 0.5195], ["C", 0.3333, 0.3333, 0.5195], ["C", 0.5, 0.6667, 0.5195], ["C", 0.5, 0.1667, 0.5195], ["C", 0.6667, 0.5, 0.5195], ["C", 0.8333, 0.8333, 0.5195], ["C", 0.6667, 1.0, 0.5195], ["C", 0.8333, 0.3333, 0.5195], ["C", 0.0, 0.6667, 0.5195], ["C", 0.0, 0.1667, 0.5195], ["Si", 0.1667, 0.5, 0.4789], ["Si", 0.3333, 0.8333, 0.4789], ["Si", 0.1667, 1.0, 0.4789], ["Si", 0.3333, 0.3333, 0.4789], ["Si", 0.5, 0.6667, 0.4789], ["Si", 0.5, 0.1667, 0.4789], ["Si", 0.6667, 0.5, 0.4789], ["Si", 0.8333, 0.8333, 0.4789], ["Si", 0.6667, 1.0, 0.4789], ["Si", 0.8333, 0.3333, 0.4789], ["Si", 0.0, 0.6667, 0.4789], ["Si", 0.0, 0.1667, 0.4789], ["C", 0.1667, 0.6667, 0.4654], ["C", 0.3333, 0.0, 0.4654], ["C", 0.1667, 0.1667, 0.4654], ["C", 0.3333, 0.5, 0.4654], ["C", 0.5, 0.8333, 0.4654], ["C", 0.5, 0.3333, 0.4654], ["C", 0.6667, 0.6667, 0.4654], ["C", 0.8333, 0.0, 0.4654], ["C", 0.6667, 0.1667, 0.4654], ["C", 0.8333, 0.5, 0.4654], ["C", 0.0, 0.8333, 0.4654], ["C", 0.0, 0.3333, 0.4654], ["Si", 0.1667, 0.6667, 0.425], ["Si", 0.3333, 0.0, 0.425], ["Si", 0.1667, 0.1667, 0.425], ["Si", 0.3333, 0.5, 0.425], ["Si", 0.5, 0.8333, 0.425], ["Si", 0.5, 0.3333, 0.425], ["Si", 0.6667, 0.6667, 0.425], ["Si", 0.8333, 0.0, 0.425], ["Si", 0.6667, 0.1667, 0.425], ["Si", 0.8333, 0.5, 0.425], ["Si", 0.0, 0.8333, 0.425], ["Si", 0.0, 0.3333, 0.425], ["C", 1.0, 0.5, 0.4117], ["C", 0.1667, 0.8333, 0.4117], ["C", 0.0, 0.0, 0.4117], ["C", 0.1667, 0.3333, 0.4117], ["C", 0.3333, 0.6667, 0.4117], ["C", 0.3333, 0.1667, 0.4117], ["C", 0.5, 0.5, 0.4117], ["C", 0.6667, 0.8333, 0.4117], ["C", 0.5, 1.0, 0.4117], ["C", 0.6667, 0.3333, 0.4117], ["C", 0.8333, 0.6667, 0.4117], ["C", 0.8333, 0.1667, 0.4117], ["Si", 1.0, 0.5, 0.3711], ["Si", 0.1667, 0.8333, 0.3711], ["Si", 0.0, 0.0, 0.3711], ["Si", 0.1667, 0.3333, 0.3711], ["Si", 0.3333, 0.6667, 0.3711], ["Si", 0.3333, 0.1667, 0.3711], ["Si", 0.5, 0.5, 0.3711], ["Si", 0.6667, 0.8333, 0.3711], ["Si", 0.5, 1.0, 0.3711], ["Si", 0.6667, 0.3333, 0.3711], ["Si", 0.8333, 0.6667, 0.3711], ["Si", 0.8333, 0.1667, 0.3711], ["C", 0.1667, 0.6667, 0.3576], ["C", 0.3333, 0.0, 0.3576], ["C", 0.1667, 0.1667, 0.3576], ["C", 0.3333, 0.5, 0.3576], ["C", 0.5, 0.8333, 0.3576], ["C", 0.5, 0.3333, 0.3576], ["C", 0.6667, 0.6667, 0.3576], ["C", 0.8333, 0.0, 0.3576], ["C", 0.6667, 0.1667, 0.3576], ["C", 0.8333, 0.5, 0.3576], ["C", 0.0, 0.8333, 0.3576], ["C", 0.0, 0.3333, 0.3576], ["H", 0.1667, 0.6667, 0.3347], ["H", 0.3333, 0.0, 0.3347], ["H", 0.1667, 0.1667, 0.3347], ["H", 0.3333, 0.5, 0.3347], ["H", 0.5, 0.8333, 0.3347], ["H", 0.5, 0.3333, 0.3347], ["H", 0.6667, 0.6667, 0.3347], ["H", 0.8333, 0.0, 0.3347], ["H", 0.6667, 0.1667, 0.3347], ["H", 0.8333, 0.5, 0.3347], ["H", 0.0, 0.8333, 0.3347], ["H", 0.0, 0.3333, 0.3347], ["Si", 0.9971, 0.4997, 0.0], ["Si", 0.1601, 0.8293, 0.0016], ["Si", 0.9965, 0.999, 0.999], ["Si", 0.1571, 0.3259, 0.9968], ["Si", 0.3276, 0.6645, 0.0022], ["Si", 0.3298, 0.1652, 0.0062], ["Si", 0.4998, 0.5083, 0.9986], ["Si", 0.6691, 0.8315, 0.0025], ["Si", 0.5018, 0.9911, 0.9989], ["Si", 0.6592, 0.3297, 0.9971], ["Si", 0.8331, 0.6649, 0.0007], ["Si", 0.8337, 0.1647, 0.9983], ["C", 0.1623, 0.665, 0.0151], ["C", 0.3341, 0.9979, 0.0119], ["C", 0.1639, 0.1645, 0.0135], ["C", 0.3275, 0.4947, 0.0119], ["C", 0.4992, 0.8292, 0.0149], ["C", 0.4971, 0.3357, 0.0118], ["C", 0.6671, 0.6636, 0.0145], ["C", 0.8332, 0.001, 0.0141], ["C", 0.664, 0.1649, 0.0108], ["C", 0.8264, 0.4938, 0.0129], ["C", 0.997, 0.8342, 0.0141], ["C", 0.9974, 0.3332, 0.0126], ["Si", 0.1651, 0.6656, 0.0545], ["Si", 0.3335, 0.9991, 0.0542], ["Si", 0.1657, 0.1665, 0.0542], ["Si", 0.3317, 0.4983, 0.0531], ["Si", 0.5004, 0.833, 0.0544], ["Si", 0.5001, 0.3349, 0.0539], ["Si", 0.6669, 0.6659, 0.0542], ["Si", 0.8336, 0.0003, 0.0539], ["Si", 0.6672, 0.1666, 0.0527], ["Si", 0.8317, 0.4979, 0.0534], ["Si", 0.9985, 0.8334, 0.054], ["Si", 0.9998, 0.3338, 0.0531], ["C", 0.1667, 0.5, 0.0673], ["C", 0.3333, 0.8333, 0.0673], ["C", 0.1667, 1.0, 0.0673], ["C", 0.3333, 0.3333, 0.0673], ["C", 0.5, 0.6667, 0.0673], ["C", 0.5, 0.1667, 0.0673], ["C", 0.6667, 0.5, 0.0673], ["C", 0.8333, 0.8333, 0.0673], ["C", 0.6667, 1.0, 0.0673], ["C", 0.8333, 0.3333, 0.0673], ["C", 0.0, 0.6667, 0.0673], ["C", 0.0, 0.1667, 0.0673], ["Si", 0.1667, 0.5, 0.1078], ["Si", 0.3333, 0.8333, 0.1078], ["Si", 0.1667, 1.0, 0.1078], ["Si", 0.3333, 0.3333, 0.1078], ["Si", 0.5, 0.6667, 0.1078], ["Si", 0.5, 0.1667, 0.1078], ["Si", 0.6667, 0.5, 0.1078], ["Si", 0.8333, 0.8333, 0.1078], ["Si", 0.6667, 1.0, 0.1078], ["Si", 0.8333, 0.3333, 0.1078], ["Si", 0.0, 0.6667, 0.1078], ["Si", 0.0, 0.1667, 0.1078], ["C", 0.1667, 0.6667, 0.1213], ["C", 0.3333, 0.0, 0.1213], ["C", 0.1667, 0.1667, 0.1213], ["C", 0.3333, 0.5, 0.1213], ["C", 0.5, 0.8333, 0.1213], ["C", 0.5, 0.3333, 0.1213], ["C", 0.6667, 0.6667, 0.1213], ["C", 0.8333, 0.0, 0.1213], ["C", 0.6667, 0.1667, 0.1213], ["C", 0.8333, 0.5, 0.1213], ["C", 0.0, 0.8333, 0.1213], ["C", 0.0, 0.3333, 0.1213], ["Si", 0.1667, 0.6667, 0.1617], ["Si", 0.3333, 0.0, 0.1617], ["Si", 0.1667, 0.1667, 0.1617], ["Si", 0.3333, 0.5, 0.1617], ["Si", 0.5, 0.8333, 0.1617], ["Si", 0.5, 0.3333, 0.1617], ["Si", 0.6667, 0.6667, 0.1617], ["Si", 0.8333, 0.0, 0.1617], ["Si", 0.6667, 0.1667, 0.1617], ["Si", 0.8333, 0.5, 0.1617], ["Si", 0.0, 0.8333, 0.1617], ["Si", 0.0, 0.3333, 0.1617], ["C", 1.0, 0.5, 0.1751], ["C", 0.1667, 0.8333, 0.1751], ["C", 0.0, 0.0, 0.1751], ["C", 0.1667, 0.3333, 0.1751], ["C", 0.3333, 0.6667, 0.1751], ["C", 0.3333, 0.1667, 0.1751], ["C", 0.5, 0.5, 0.1751], ["C", 0.6667, 0.8333, 0.1751], ["C", 0.5, 1.0, 0.1751], ["C", 0.6667, 0.3333, 0.1751], ["C", 0.8333, 0.6667, 0.1751], ["C", 0.8333, 0.1667, 0.1751], ["Si", 1.0, 0.5, 0.2156], ["Si", 0.1667, 0.8333, 0.2156], ["Si", 0.0, 0.0, 0.2156], ["Si", 0.1667, 0.3333, 0.2156], ["Si", 0.3333, 0.6667, 0.2156], ["Si", 0.3333, 0.1667, 0.2156], ["Si", 0.5, 0.5, 0.2156], ["Si", 0.6667, 0.8333, 0.2156], ["Si", 0.5, 1.0, 0.2156], ["Si", 0.6667, 0.3333, 0.2156], ["Si", 0.8333, 0.6667, 0.2156], ["Si", 0.8333, 0.1667, 0.2156], ["C", 0.1667, 0.6667, 0.2291], ["C", 0.3333, 0.0, 0.2291], ["C", 0.1667, 0.1667, 0.2291], ["C", 0.3333, 0.5, 0.2291], ["C", 0.5, 0.8333, 0.2291], ["C", 0.5, 0.3333, 0.2291], ["C", 0.6667, 0.6667, 0.2291], ["C", 0.8333, 0.0, 0.2291], ["C", 0.6667, 0.1667, 0.2291], ["C", 0.8333, 0.5, 0.2291], ["C", 0.0, 0.8333, 0.2291], ["C", 0.0, 0.3333, 0.2291], ["H", 0.1667, 0.6667, 0.2521], ["H", 0.3333, 0.0, 0.2521], ["H", 0.1667, 0.1667, 0.2521], ["H", 0.3333, 0.5, 0.2521], ["H", 0.5, 0.8333, 0.2521], ["H", 0.5, 0.3333, 0.2521], ["H", 0.6667, 0.6667, 0.2521], ["H", 0.8333, 0.0, 0.2521], ["H", 0.6667, 0.1667, 0.2521], ["H", 0.8333, 0.5, 0.2521], ["H", 0.0, 0.8333, 0.2521], ["H", 0.0, 0.3333, 0.2521], ["O", 0.7121, 0.5028, 0.8124], ["Si", 0.0937, 0.2648, 0.7659], ["O", 0.4869, 0.4028, 0.7644], ["Si", 0.1846, 0.7637, 0.903], ["O", 0.7173, 0.65, 0.7642], ["O", 0.0031, 0.1753, 0.6782], ["O", 0.1829, 0.6262, 0.8887], ["O", 0.5692, 0.7118, 0.8281], ["O", 0.9007, 0.5992, 0.6698], ["O", 0.7677, 0.9867, 0.823], ["O", 0.1699, 0.8027, 0.6221], ["O", 0.3, 0.4392, 0.8972], ["O", 0.3159, 0.5791, 0.8501], ["O", 0.628, 0.3248, 0.9624], ["Si", 0.0161, 0.5673, 0.6866], ["O", 0.5073, 0.0774, 0.8784], ["O", 0.102, 0.9242, 0.8349], ["Si", 0.3399, 0.3198, 0.6406], ["O", 0.4827, 0.469, 0.6203], ["Si", 0.5199, 0.8498, 0.692], ["O", 0.7129, 0.7009, 0.9204], ["O", 0.3673, 0.8493, 0.692], ["O", 0.5195, 0.4019, 0.9153], ["O", 0.0276, 0.6928, 0.9191], ["O", 0.6714, 0.3198, 0.8543], ["Si", 0.71, 0.8415, 0.8425], ["Si", 0.4093, 0.3785, 0.8887], ["O", 0.9616, 0.7067, 0.7907], ["O", 0.2261, 0.917, 0.887], ["Si", 0.362, 0.997, 0.7649], ["O", 0.6615, 0.8541, 0.6211], ["O", 0.7987, 0.1698, 0.8763], ["Si", 0.2481, 0.795, 0.7179], ["O", 0.5194, 0.5413, 0.964], ["O", 0.4246, 0.419, 0.6692], ["O", 0.5154, 0.9971, 0.6209], ["Si", 0.4168, 0.8078, 0.9462], ["O", 0.3351, 0.2041, 0.881], ["O", 0.3725, 0.4578, 0.8087], ["Si", 0.3791, 0.3308, 0.7912], ["O", 0.5017, 0.7438, 0.9283], ["O", 0.6972, 0.6648, 0.6664], ["O", 0.1573, 0.618, 0.666], ["O", 0.845, 0.1571, 0.9639], ["O", 0.0648, 0.3627, 0.8671], ["O", 0.2282, 0.9465, 0.7875], ["Si", 0.4401, 0.554, 0.8367], ["Si", 0.0634, 0.8794, 0.8005], ["Si", 0.6259, 0.9839, 0.753], ["O", 0.6726, 0.241, 0.802], ["O", 0.8545, 0.6963, 0.623], ["Si", 0.3674, 0.0772, 0.8928], ["O", 0.2214, 0.439, 0.7102], ["O", 0.0781, 0.6985, 0.7097], ["O", 0.2682, 0.6847, 0.7381], ["O", 0.7959, 0.1389, 0.6228], ["O", 0.322, 0.6754, 0.968], ["O", 0.9479, 0.8648, 0.8897], ["Si", 0.8009, 0.8553, 0.9031], ["O", 0.9598, 0.1904, 0.7882], ["Si", 0.568, 0.2913, 0.9294], ["O", 0.5008, 0.9589, 0.9647], ["Si", 0.6578, 0.2573, 0.7677], ["Si", 0.0493, 0.0706, 0.6584], ["O", 0.124, 0.2865, 0.9636], ["Si", 0.8615, 0.7208, 0.6579], ["O", 0.02, 0.2234, 0.9141], ["O", 0.5898, 0.5351, 0.7139], ["O", 0.837, 0.9845, 0.9246], ["O", 0.2083, 0.3399, 0.6231], ["O", 0.0231, 0.2127, 0.7336], ["O", 0.7088, 0.1612, 0.7496], ["Si", 0.7962, 0.5774, 0.7825], ["Si", 0.8584, 0.017, 0.7932], ["O", 0.9988, 0.5271, 0.9653], ["Si", 0.9866, 0.9294, 0.8571], ["Si", 0.9629, 0.1304, 0.9445], ["Si", 0.6747, 0.2137, 0.8789], ["O", 0.0022, 0.0406, 0.6234], ["O", 0.9986, 0.0895, 0.8622], ["Si", 0.6233, 0.3329, 0.8223], ["O", 0.278, 0.9384, 0.7347], ["O", 0.8416, 0.8088, 0.84], ["Si", 0.5645, 0.5534, 0.7472], ["O", 0.4911, 0.4734, 0.8602], ["O", 0.3166, 0.6655, 0.6199], ["O", 0.221, 0.1705, 0.6607], ["O", 0.9715, 0.4017, 0.6968], ["O", 0.9671, 0.8935, 0.6673], ["O", 0.7338, 0.9436, 0.7691], ["O", 0.2184, 0.2271, 0.7773], ["Si", 0.9658, 0.2027, 0.8807], ["O", 0.6299, 0.9671, 0.6685], ["O", 0.7653, 0.4334, 0.7624], ["Si", 0.6022, 0.6911, 0.9447], ["Si", 0.0536, 0.3033, 0.7034], ["O", 0.3161, 0.8312, 0.9251], ["Si", 0.5447, 0.5715, 0.6829], ["Si", 0.2143, 0.5009, 0.8771], ["O", 0.4869, 0.6871, 0.6857], ["Si", 0.1706, 0.6557, 0.6332], ["O", 0.0234, 0.5176, 0.62], ["O", 0.9692, 0.9539, 0.7902], ["O", 0.1726, 0.4401, 0.7651], ["O", 0.5998, 0.9091, 0.7221], ["O", 0.4717, 0.9314, 0.7697], ["O", 0.4505, 0.2689, 0.8147], ["Si", 0.2783, 0.5406, 0.7395], ["O", 0.4477, 0.6076, 0.7476], ["O", 0.421, 0.1315, 0.9263], ["O", 0.1398, 0.814, 0.9672], ["O", 0.6951, 0.2945, 0.9098], ["Si", 0.6528, 0.9907, 0.635], ["O", 0.8551, 0.6663, 0.9657], ["O", 0.6785, 0.8197, 0.9684], ["O", 0.3682, 0.2007, 0.6206], ["Si", 0.0011, 0.6722, 0.9527], ["O", 0.4791, 0.1699, 0.762], ["O", 0.6971, 0.8572, 0.8769], ["O", 0.0012, 0.0174, 0.9646]]}, "definitions": "The barrier for holes is the channel's valence edge less the insulator's, and that for electrons is the insulator's conduction edge less the channel's. By our own rule, the glass's valence edge passes over one filled level for every 20 anions, which in oxides usually puts it 0.2 to 0.7 eV under the highest, and with nitrogen can put it further. Its conduction edge passes over up to as many empty levels that are spread over fewer than ten atoms.", "notes_on_the_results": {"known_limit": "Against 12 measured cases on GaN and SiC, ten of this method's conduction edges were within about 0.8 eV, as often high as low. MgO's was about 3 eV too low, and that of an oxide of Al and Ti 1.5 eV too high. So a change in the barrier for electrons between insulators was no better than predicting none. "}, "run_times": ["r²SCAN and HSE06 on the channel's crystal (8 atoms): 8 s on 16 vCPUs (Intel Xeon).", "melt, quench and vibrations of the glass with PET-MAD, 6 runs (117 atoms): 2,438 to 2,602 s each on 4 vCPUs (AMD EPYC).", "r²SCAN relaxation of the glass in the DFT code, 6 runs (117 atoms): 114 to 294 s each on 16 vCPUs (AMD EPYC, Intel Xeon).", "levels of the glass in the DFT code, once with HSE06 and twice with dielectric-dependent PBE0, 6 runs (117 atoms): 205 to 374 s each on 16 vCPUs (AMD EPYC, Intel Xeon).", "melt and quench of the insulator on the channel with PET-MAD, 10 runs (288 atoms): 740 to 2,058 s each on 16 vCPUs (AMD EPYC, Intel Xeon).", "r²SCAN relaxation of the stack in the DFT code, 10 runs (384 atoms): 130 to 495 s each on 16 vCPUs (AMD EPYC, Intel Xeon)."]}